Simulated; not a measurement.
{"title": "Later ligand exchange, on amorphous SiO₂ with 4.1 OH per nm²: first TaCl₅ binds at O–H and loses Cl as HCl; and in this step the grafted group loses Cl as HCl to another O–H", "sort": "later ligand exchange", "process": "Steps of this sort occur in a precursor's half-cycle of atomic layer deposition. These molecules and this surface are one of many combinations that were calculated for comparison, and need not be a working process.", "equation": "O–H* + O–TaCl₄* → (O)₂TaCl₃* + HCl", "notation": "A star marks what is bound to the surface. The atoms before a grafted atom count the surface's hydrogens that its ligands have taken, and it may be bonded to more.", "surface": "amorphous SiO₂ with 4.1 OH per nm², carrying the product of O–H* + TaCl₅ → O–TaCl₄* + HCl. Its Ta atom is bonded to one O and one OH of the face's own", "molecules": ["TaCl₅, tantalum pentachloride", "HCl, hydrogen chloride"], "series": [{"series": "on several surfaces: first TaCl₅ binds at X–H and loses Cl as HCl; and in this step the grafted group loses Cl as HCl to another X–H", "what_changes": "the surface", "here": "amorphous SiO₂ with 4.1 OH per nm²"}, {"series": "on amorphous SiO₂ with 4.1 OH per nm²: first MCl₅ binds at O–H and loses Cl as HCl; and in this step the grafted group loses Cl as HCl to another O–H", "what_changes": "the central atom M", "here": "Ta"}, {"series": "on amorphous SiO₂ with 4.1 OH per nm²: first TaL₅ binds at O–H and loses L as HL; and in this step the grafted group loses L as HL to another O–H", "what_changes": "the ligand L", "here": "Cl"}, {"series": "on amorphous SiO₂ with 4.1 OH per nm²: TaCl₅ loses one Cl after another, the first as it arrives from the gas", "what_changes": "the number of ligands already lost", "here": 1}], "method": {"slab": "The slab was cut from a glass that the learned potential PET-MAD-S 1.6 quenched from the melt, and that r²SCAN+rVV10 relaxed to zero stress. Its lower part is held, and the cut bonds there are capped with H or OH. That potential chose which silanols to condense, and annealed the top, and r²SCAN+rVV10 then chose among several forms. This is one patch of 1.5 nm² of one glass, whose sites differ from each other and from other patches'. It has strained small rings, and hollows about 5 Å deep. The first exchange was kept to silanols with another Si's within 3.2 Å, so that a second is in reach. For this record DFT relaxed all but the 34 held atoms of the slab's 105 (TaSi₂₉H₁₁O₆₀Cl₄), in a periodic cell of 12.05 by 12.04 Å at 91° (1.45 nm²) that is 25 Å high.", "dft": "Plane-wave PAW DFT in our DFT code, with a cutoff of 540 eV (around which the plane waves fade out), the Γ point alone, Gaussian smearing of 0.01 eV and a dipole correction. Each gas is one molecule in a box, at the same cutoff. Structures were converged on r²SCAN+rVV10's own forces, to 0.03 eV/Å unless a doubt says otherwise, by our optimiser, in which a learned potential only chooses the next point. Each energy is then a single point with a search for lower electronic states, magnetic ones included. The values in HSE06-D3(BJ), rev-vdW-DF2, RPBE and ωB97M-V are such single points on r²SCAN+rVV10's structures, and not those methods' own minima or saddles. RPBE has no dispersion term, so can put a state that dispersion binds, as it does a large adsorbed molecule, far too high.", "search": "Paths were searched with the potential PET-MAD (PET-MAD-S 1.6, learned from r²SCAN without spin), with D3(BJ) added. From 15 choices of reacting atoms it relaxed 214 poses with the bonds half made, tried to climb from 33 of them to saddles, and drove the bonds from 20 other starts, and found 43 paths, repeats included. The choices were of these sorts: at an OH bonded to one Si and one Ta, with that group's own hydrogen; at an OH bonded to one Si, with that group's own hydrogen; at an OH bonded to one Si and one Ta, with the proton of a neighbour, an OH bonded to one Si. A second learned potential made 181 further searches for saddles. 6 of the lowest paths were then tried in DFT. The record gives one that runs downhill from the gas if there is one, and otherwise the lowest, preferring those without side reactions. Each saddle has a negative curvature in DFT, and was followed down on both sides. A lower path, or another reaction altogether, may exist.", "zero_point_terms": "They are harmonic, from the vibrations of 12 atoms at and around the reacting bonds, with all the others held. Each is for r²SCAN+rVV10's own states, and needn't suit a method whose value is between others."}, "known_errors": ["This sort of step missed our check against measurements. Against 4 measured apparent activation energies, of silanes with silica's OH and of water with Al–CH₃, with zero-point terms added, r²SCAN+rVV10 was off by 0.27 eV on average (31% of their mean size), and too low in 2. On the same structures the error was 0.26 eV (30%) in HSE06-D3(BJ), 0.28 eV (33%) in rev-vdW-DF2, 0.48 eV (56%) in RPBE. Of 5 differences over 0.3 eV between those cases, r²SCAN+rVV10 had the right sign in 3, and was off by 0.45 eV (55%) on average. One reference was measured in supercritical CO₂, and one is our slope through two measured rates. No barrier of a metal precursor, or on a nitride, was checked. As a rough test of energies, one molecule's ligand exchanges in r²SCAN+rVV10 released this share of a whole cycle's measured heat, which includes the film's condensation: 72% for Al₂O₃.", "In 97 random steps of this kind, searched with one potential, a second search with twice the tries found a path more than 0.1 eV lower, or one with no barrier, in 16, where barriers averaged 0.9 eV. Three slower ones hadn't ended, and neither search can find a mechanism that wasn't among its routes.", "On our structures, mostly of non-metals, VASP's single points repeated 133 of r²SCAN+rVV10's barriers to 0.008 eV on average (1% of their mean size), and 159 reaction energies to 0.012 eV (1%). A finer k-mesh moved such values by under 0.01 eV on average (under 1%), and by 0.17 eV at most.", "Energies are electronic ones, extrapolated to no smearing, with no zero-point, thermal or entropy terms and no spin–orbit coupling. They hold for this slab and coverage, and the slab's size wasn't varied for this case."], "doubts": ["Some of these results are doubtful; see the notes after them."], "reacting_bonds": {"site_and_mechanism": "at an OH bonded to one Si and one Ta, with the proton of a neighbour, an OH bonded to one Si", "bonds_to_form": ["H95–Cl102"], "bonds_to_break": ["O94–H95"], "pairs_that_the_search_drew_together": ["H98–O94"], "bonds_free_to_break_or_stay": ["Ta101–Cl102", "O96–H98"]}, "outcome": "One saddle was found on the path. The path's largest rise is from the surface before the step to the products apart.", "values": [{"quantity": "barrier", "definition": "The energy of the saddle less that of the surface before the step. The path itself starts 0.09 eV above the latter, and no barrier between those two was calculated.", "eV": {"r²SCAN+rVV10": 0.49, "HSE06-D3(BJ)": 0.48, "rev-vdW-DF2": 0.46, "RPBE": 0.35, "ωB97M-V": 0.49}, "agreement": "The slab's 4 methods with dispersion span 0.03 eV, or 6% of r²SCAN+rVV10's value.", "zero_point_term_to_add_eV": {"r²SCAN+rVV10": -0.13}}, {"quantity": "reverse barrier", "definition": "The energy of the saddle less that of the path's end.", "eV": {"r²SCAN+rVV10": 0.06, "HSE06-D3(BJ)": 0.08, "rev-vdW-DF2": 0.08, "RPBE": 0.11, "ωB97M-V": 0.09}, "agreement": "The slab's 4 methods with dispersion span 0.03 eV.", "zero_point_term_to_add_eV": {"r²SCAN+rVV10": -0.03}}, {"quantity": "largest rise", "definition": "Each method's own largest rise from one state to a later one, between the reactants and the products, among the states that it calculated. In r²SCAN+rVV10 it's from the surface before the step to the products apart.", "eV": {"r²SCAN+rVV10": 0.9, "HSE06-D3(BJ)": 0.81, "rev-vdW-DF2": 0.75, "RPBE": 0.35, "ωB97M-V": 0.83}, "agreement": "The slab's 4 methods with dispersion span 0.15 eV, or 17% of r²SCAN+rVV10's value.", "zero_point_term_to_add_eV": {"r²SCAN+rVV10": -0.17}}, {"quantity": "reaction energy", "definition": "The energy of the products apart less that of the surface before the step. It's negative where the step releases energy. The surface after was relaxed from this path's end, and may not be in its lowest form.", "eV": {"r²SCAN+rVV10": 0.9, "HSE06-D3(BJ)": 0.81, "rev-vdW-DF2": 0.75, "RPBE": 0.09, "ωB97M-V": 0.83}, "agreement": "The slab's 4 methods with dispersion agree on the sign, and span 0.15 eV, or 17% of r²SCAN+rVV10's value. RPBE, without dispersion, has the same sign as r²SCAN+rVV10.", "zero_point_term_to_add_eV": {"r²SCAN+rVV10": -0.17}}, {"quantity": "reaction energy to the lowest product found", "definition": "The same equation's energy, to the lowest product of a separate search over sites and conformers, which a learned potential proposed and DFT relaxed. No path to that product was calculated. This case's series take this value. Its route or site, before it relaxed: at an OH bonded to one Si and one Ta, with that group's own hydrogen. In it O96 is bonded to Si72 and Ta101; Ta101 is bonded to O96, O97, Cl105, Cl104 and Cl102.", "eV": {"r²SCAN+rVV10": 0.72, "HSE06-D3(BJ)": 0.68, "rev-vdW-DF2": 0.61, "RPBE": 0.09, "ωB97M-V": 0.66}, "agreement": "The slab's 4 methods with dispersion agree on the sign, and span 0.11 eV, or 15% of r²SCAN+rVV10's value. RPBE, without dispersion, has the same sign as r²SCAN+rVV10."}, {"quantity": "reaction energy before anything leaves", "definition": "The energy of the path's end less that of the surface before the step.", "eV": {"r²SCAN+rVV10": 0.43, "HSE06-D3(BJ)": 0.4, "rev-vdW-DF2": 0.38, "RPBE": 0.23, "ωB97M-V": 0.4}, "agreement": "The slab's 4 methods with dispersion agree on the sign, and span 0.05 eV, or 12% of r²SCAN+rVV10's value. RPBE, without dispersion, has the same sign as r²SCAN+rVV10.", "zero_point_term_to_add_eV": {"r²SCAN+rVV10": -0.09}}, {"quantity": "desorption energy of what leaves", "definition": "The energy of the products apart less that of the path's end. It includes the surface's relaxation afterwards, and no barrier to it was searched for.", "eV": {"r²SCAN+rVV10": 0.48, "HSE06-D3(BJ)": 0.41, "rev-vdW-DF2": 0.37, "RPBE": -0.14, "ωB97M-V": 0.43}, "agreement": "The slab's 4 methods with dispersion agree on the sign, and span 0.11 eV, or 23% of r²SCAN+rVV10's value. RPBE, without dispersion, has the opposite sign to r²SCAN+rVV10.", "zero_point_term_to_add_eV": {"r²SCAN+rVV10": -0.08}}], "rate_constants": {"about": "log₁₀ of rates in s⁻¹ over one saddle at one site, by harmonic transition-state theory. Each takes its method's energies, and r²SCAN+rVV10's quantum vibrations of the atoms that the zero-point terms cover, with those under 50 cm⁻¹ raised to that. The spread is that of the methods with dispersion. It isn't the whole error, since tunnelling, other paths, anharmonic motion and the other atoms' entropy are left out. None is given where a barrier is too low for the theory, or from a molecule that the method binds by under 3kT. They haven't been checked against measurements, and aren't rates of growth or etching.", "tables": [{"of": "From the surface before the step over the saddle. The products lie above this saddle, so the whole step can be far slower.", "rates": [{"celsius": 100, "log10_per_second": {"r²SCAN+rVV10": 8.2, "HSE06-D3(BJ)": 8.3, "rev-vdW-DF2": 8.6, "RPBE": 10.1, "ωB97M-V": 8.1}, "spread_in_decades": 0.5}, {"celsius": 200, "log10_per_second": {"r²SCAN+rVV10": 9.3, "HSE06-D3(BJ)": 9.4, "rev-vdW-DF2": 9.6, "RPBE": 10.8, "ωB97M-V": 9.3}, "spread_in_decades": 0.3}, {"celsius": 300, "log10_per_second": {"r²SCAN+rVV10": 10.1, "HSE06-D3(BJ)": 10.1, "rev-vdW-DF2": 10.3, "RPBE": 11.3, "ωB97M-V": 10.0}, "spread_in_decades": 0.3}, {"celsius": 400, "log10_per_second": {"r²SCAN+rVV10": 10.6, "HSE06-D3(BJ)": 10.6, "rev-vdW-DF2": 10.8, "RPBE": 11.6, "ωB97M-V": 10.5}, "spread_in_decades": 0.3}]}]}, "states": {"about": "All of these are r²SCAN+rVV10's, unless a key names another method. An atom's number is its place in the cell, and a bonded neighbour is any atom within about 1.3 times the sum of the covalent radii, which at a saddle can be a mere contact. Energies count from the surface before the step, with any arriving gas far away. An imaginary wavenumber is from DFT's curvature along a direction that the optimiser's model gave, so its size is a lower limit. Stiff vibrations are the harmonic ones above 1300 cm⁻¹, of the atoms around the reacting bonds alone. A slab's gap and edges are those of the whole thin slab at its k-points, surface states and underside included, so they aren't the material's own. Where a molecule has no bound empty level, its LUMO is a state of its box. The dipole is the whole cell's, and is positive where its positive end is on top.", "in_order": [{"state": "the surface before the step", "is": "a minimum", "energy_eV": 0.0, "lengths_Å": {"H95–Cl102": 3.89, "O94–H95": 0.97, "H98–O94": 3.24, "Ta101–Cl102": 2.32, "O96–H98": 0.98}, "stiff_vibrations_per_cm": [3443, 3606, 3671], "bonded_neighbours_Å": {"O94": "H95 0.97, Si72 1.59", "H95": "O94 0.97", "O96": "H98 0.98, Si72 1.67, Ta101 2.25", "H98": "O96 0.98", "Ta101": "O97 1.90, O96 2.25, Cl103 2.26, Cl105 2.30, Cl102 2.32, Cl104 2.44", "Cl102": "Ta101 2.32"}, "bader_charges_e": {"O94": -1.48, "H95": 0.66, "O96": -1.45, "H98": 0.65, "Ta101": 2.76, "Cl102": -0.56}, "gap_eV": {"r²SCAN+rVV10": 3.69, "HSE06-D3(BJ)": 4.62}, "band_edges_from_the_vacuum_eV": {"r²SCAN+rVV10": {"highest_filled": -8.12, "lowest_empty": -4.42}, "HSE06-D3(BJ)": {"highest_filled": -8.75, "lowest_empty": -4.12}}, "dipole_e_Å": -0.91}, {"state": "the path's start", "is": "a minimum", "energy_eV": 0.09, "lengths_Å": {"H95–Cl102": 1.8, "O94–H95": 1.06, "H98–O94": 1.01, "Ta101–Cl102": 2.51, "O96–H98": 3.55}}, {"state": "the saddle", "is": "a saddle", "energy_eV": 0.49, "lengths_Å": {"H95–Cl102": 1.35, "O94–H95": 1.62, "H98–O94": 0.96, "Ta101–Cl102": 2.79, "O96–H98": 3.11}, "angles_deg": {"O94–H95–Cl102": 163, "Ta101–Cl102–H95": 91}, "imaginary_wavenumber_per_cm": 225, "stiff_vibrations_per_cm": [2112, 3752, 3811], "bonded_neighbours_Å": {"O94": "H98 0.96, Si72 1.65", "H95": "Cl102 1.35", "O96": "Si72 1.60, Ta101 1.91", "H98": "O94 0.96", "Ta101": "O97 1.84, O96 1.91, Cl103 2.31, Cl105 2.35, Cl104 2.37, Cl102 2.79", "Cl102": "H95 1.35, Ta101 2.79"}, "bader_charges_e": {"O94": -1.41, "H95": 0.43, "O96": -1.45, "H98": 0.63, "Ta101": 2.82, "Cl102": -0.43}, "gap_eV": {"r²SCAN+rVV10": 4.05, "HSE06-D3(BJ)": 4.98}, "dipole_e_Å": -0.83}, {"state": "the path's end", "is": "a minimum", "energy_eV": 0.43, "lengths_Å": {"H95–Cl102": 1.32, "O94–H95": 1.79, "H98–O94": 0.97, "Ta101–Cl102": 2.84, "O96–H98": 2.91}, "stiff_vibrations_per_cm": [2434, 3582, 3724], "bonded_neighbours_Å": {"O94": "H98 0.97, Si72 1.66", "H95": "Cl102 1.32", "O96": "Si72 1.61, Ta101 1.91", "H98": "O94 0.97", "Ta101": "O97 1.83, O96 1.91, Cl103 2.31, Cl104 2.36, Cl105 2.37, Cl102 2.84", "Cl102": "H95 1.32, Ta101 2.84"}, "bader_charges_e": {"O94": -1.42, "H95": 0.4, "O96": -1.44, "H98": 0.62, "Ta101": 2.82, "Cl102": -0.38}, "gap_eV": {"r²SCAN+rVV10": 4.06, "HSE06-D3(BJ)": 4.99}, "dipole_e_Å": -0.63}, {"state": "the surface after the step", "is": "a minimum", "lengths_Å": {"H98–O94": 0.96, "O96–H98": 2.75}, "stiff_vibrations_per_cm": [3468, 3773], "bonded_neighbours_Å": {"O94": "H98 0.96, Si72 1.63", "O96": "Si72 1.62, Ta101 1.89", "H98": "O94 0.96", "Ta101": "O97 1.83, O96 1.89, Cl104 2.32, Cl105 2.32, Cl103 2.32"}, "bader_charges_e": {"O94": -1.44, "O96": -1.42, "H98": 0.62, "Ta101": 2.8}, "gap_eV": {"r²SCAN+rVV10": 4.17, "HSE06-D3(BJ)": 5.11}, "band_edges_from_the_vacuum_eV": {"r²SCAN+rVV10": {"highest_filled": -8.28, "lowest_empty": -4.11}, "HSE06-D3(BJ)": {"highest_filled": -8.91, "lowest_empty": -3.81}}, "dipole_e_Å": -0.5}, {"state": "the leaving gas", "is": "a molecule of HCl", "lengths_Å": {"H95–Cl102": 1.28}, "stiff_vibrations_per_cm": [2969], "bonded_neighbours_Å": {"H95": "Cl102 1.28", "Cl102": "H95 1.28"}, "bader_charges_e": {"H95": 0.29, "Cl102": -0.29}, "homo_lumo_gap_eV": {"r²SCAN+rVV10": 7.77, "HSE06-D3(BJ)": 8.29}}]}, "structures": {"about": "Positions in Å of the reacting groups and the atoms that hold them, with the vacuum along +z. The slab is periodic in its plane, so two bonded atoms may be printed a cell apart. The minima and saddles are r²SCAN+rVV10's.", "the path's start": "Si72 8.27 6.43 14.67; O94 7.18 7.60 15.29; H95 6.97 7.39 16.31; O96 8.07 5.19 15.62; O97 7.40 2.67 16.22; H98 7.17 8.59 15.08; Ta101 7.14 4.32 17.11; Cl102 6.87 6.67 17.95; Cl103 6.15 3.52 19.02; Cl104 9.29 4.24 18.15; Cl105 5.10 4.64 15.99", "the saddle": "Si72 8.30 6.42 14.66; O94 7.32 7.60 15.25; H95 7.36 7.41 16.87; O96 8.18 5.13 15.61; O97 7.20 2.68 16.22; H98 6.39 7.60 14.98; Ta101 7.28 4.30 17.08; Cl102 7.51 6.89 18.10; Cl103 6.27 3.83 19.10; Cl104 9.41 4.02 18.08; Cl105 5.26 5.17 16.24", "the path's end": "Si72 8.30 6.46 14.67; O94 7.27 7.63 15.26; H95 7.47 7.45 17.03; O96 8.19 5.17 15.63; O97 7.17 2.69 16.19; H98 6.34 7.38 15.20; Ta101 7.31 4.29 17.07; Cl102 7.66 6.87 18.21; Cl103 6.30 3.82 19.10; Cl104 9.43 3.93 18.05; Cl105 5.30 5.28 16.31"}, "notes_on_the_results": {"doubts": ["At the saddle none of the step's own bonds is clearly forming or breaking: each is either well beyond a bond's length or little changed by the unstable mode, in which H91 moves most. So it's either a very loose saddle or that of another motion on the way, such as a group's turning. Values that rest on it are this path's, and a better path may lie lower.", "The path starts where O96–H98 parted already. No path up to there was converged, so a higher saddle may come first."]}, "run_times": ["search for the lowest product with the learned potential PET-MAD and D3(BJ), 2 runs (105 to 107 atoms): 470 to 1,050 s each on 16 vCPUs (AMD EPYC).", "first guesses at the step's saddles with the learned potential PET-MAD and D3(BJ), 2 runs (105 to 107 atoms): 501 to 835 s each on 16 vCPUs (AMD EPYC).", "relaxations with a learned potential, and not DFT, 2 runs (103 to 105 atoms): 15 to 54 s each on one shared H100.", "checks of the proposed structures with the learned potential PET-MAD and D3(BJ), 3 runs (105 to 107 atoms): 36 to 92 s each on 8 vCPUs (AMD EPYC, Intel Xeon).", "r²SCAN+rVV10 relaxation in our DFT code, with the learned potential PET-MAD choosing the steps, 11 runs (101 to 105 atoms): 52 to 122 s each on 16 vCPUs (AMD EPYC).", "r²SCAN+rVV10 single point in our DFT code, with a search for lower electronic states, 15 runs (101 to 105 atoms): 40 to 431 s each on 16 vCPUs (AMD EPYC, Intel Xeon).", "r²SCAN+rVV10 relaxation of a molecule in our DFT code, with the learned potential PET-MAD choosing the steps, 2 runs (2 to 6 atoms): 15 to 22 s each on 8 vCPUs (AMD EPYC).", "r²SCAN+rVV10 single point of a molecule in our DFT code, with a search for lower electronic states, 2 runs (2 to 6 atoms): 27 s each on 8 vCPUs (AMD EPYC).", "search for the step's paths with the learned potential PET-MAD and D3(BJ) (105 atoms): 2,977 s on 16 vCPUs (Intel Xeon).", "searches for saddles and their ends with a learned potential, and not DFT, 3 runs (105 atoms): 11 to 210 s each on one shared H100.", "turning groups about their bonds, with no energies: 2 s on 4 vCPUs (AMD EPYC).", "r²SCAN+rVV10 search for saddles and their ends in our DFT code, with the learned potential PET-MAD choosing the steps (105 atoms): 3,231 s on 16 vCPUs (AMD EPYC).", "rev-vdW-DF2 single point in our DFT code, with a search for lower electronic states, 2 runs (103 to 105 atoms): 36 to 49 s each on 16 vCPUs (AMD EPYC).", "RPBE single point in our DFT code, with a search for lower electronic states, 2 runs (103 to 105 atoms): 33 to 41 s each on 16 vCPUs (AMD EPYC, Intel Xeon).", "HSE06-D3(BJ) single point in our DFT code, with a search for lower electronic states, 2 runs (103 to 105 atoms): 14 s each on one H200.", "ωB97M-V single point in our DFT code, with a search for lower electronic states, 2 runs (103 to 105 atoms): 25 to 26 s each on one H200.", "rev-vdW-DF2 single point of a molecule in our DFT code, with a search for lower electronic states (2 atoms): 16 s on 8 vCPUs (AMD EPYC).", "RPBE single point of a molecule in our DFT code, with a search for lower electronic states (2 atoms): 6 s on 8 vCPUs (AMD EPYC).", "HSE06-D3(BJ) single point of a molecule in our DFT code, with a search for lower electronic states (2 atoms): 20 s on 8 vCPUs (AMD EPYC).", "ωB97M-V single point of a molecule in our DFT code, with a search for lower electronic states (2 atoms): 46 s on 8 vCPUs (AMD EPYC).", "rev-vdW-DF2 single points on 3 structures in our DFT code, with a search for lower electronic states (105 atoms): 147 s on 16 vCPUs (AMD EPYC).", "RPBE single points on 3 structures in our DFT code, with a search for lower electronic states (105 atoms): 108 s on 16 vCPUs (AMD EPYC).", "HSE06-D3(BJ) single points on 3 structures in our DFT code, with a search for lower electronic states (105 atoms): 41 s on one H200.", "ωB97M-V single points on 3 structures in our DFT code, with a search for lower electronic states (105 atoms): 92 s on one H200.", "r²SCAN+rVV10 force constants by finite differences in our DFT code, 4 runs (103 to 105 atoms): 443 to 785 s each on 16 vCPUs (AMD EPYC, Intel Xeon).", "r²SCAN+rVV10 force constants by finite differences in our DFT code (2 atoms): 45 s on 8 vCPUs (AMD EPYC)."]}